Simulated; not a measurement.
{"formula": "Zr6MnRu5", "space_group": "Immm", "property": "Bader charges", "method": {"name": "r²SCAN, with Bader's analysis of the density", "program": "our DFT code", "known_error": "In our tests on over 100 crystals, our DFT code's and VASP's mean charges of an element differed by 0.01 e in the median, and by about 0.3 e at most, in perchlorates, where our DFT code's match a calculation with all the electrons."}, "notes": ["Sites are numbered by element in the order of the structure's list, and are given only where an element's atoms differ by 0.05 e or more.", "A Bader charge is not an oxidation state: in a salt it's usually smaller, and in an alloy it also counts how the atoms share the space.", "Our own script averages the atoms' charges, and gives any maximum of the density on a bond between two like atoms of a non-metal or metalloid to those atoms.", "Electrons between the atoms, as in an electride, count as an atom's unless the density has a maximum there."], "structure": {"cell": {"a": 4.592, "b": 6.496, "c": 13.771}, "sites": [["Zr", "4g", 0, 0.2461, 0], ["Zr", "8l", 0, 0.252, 0.3352], ["Mn", "2b", 0, 0.5, 0.5], ["Ru", "2c", 0.5, 0.5, 0], ["Ru", "4i", 0, 0, 0.1667], ["Ru", "4j", 0.5, 0, 0.3331]], "relaxed_in": "r²SCAN", "starting_structure": "a calculated one from the Alexandria database"}, "values": {"mean_charges_e": {"Zr": 1.5, "Mn": -0.87, "Ru": -1.62}, "charges_of_unlike_sites_e": {"Ru1": -1.68, "Ru2": -1.68, "Ru3": -1.53}, "mean_basin_volumes_Å3": {"Zr": 13.2, "Mn": 17.0, "Ru": 21.8}}, "ground_state": {"method": "r²SCAN", "program": "our DFT code", "energy_above_hull_meV_per_atom": 31, "magnetic_order": "none"}, "run_times": {"this_property": ["Our DFT code, r²SCAN single point with Bader charges (12 atoms, 480 k-points): 21 s on 16 vCPUs (AMD EPYC)."]}}